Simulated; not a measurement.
{"formula": "Ag6BiF12", "space_group": "P-1", "property": "surface energy and band edges", "of": {"face": "(0 1 0)", "termination": "Ag, with 2 F at 0.29 Å, Ag at 0.56 Å and F at 0.85 Å beneath it as cut"}, "method": {"name": "r²SCAN on a slab", "program": "dft"}, "notes": ["Those differ slightly, which adds to the error of any difference between the runs, and can by itself fail a check.", "The slab is bare and stoichiometric. A learned potential (PET-OMat) chose its cut and starting positions, from which r²SCAN relaxed it, with its middle held.", "The values leave out spin–orbit coupling.", "The remaining notes are on the crystal's structure and ground state.", "r²SCAN can choose the wrong magnetic order, or give one to a crystal that really has none."], "caution": "Some of these results are doubtful; see the notes after them.", "values": {"surface_energy_J_per_m2": null, "ionisation_energy_eV": null, "electron_affinity_eV": null}, "structure": {"cell": {"a": 6.767, "b": 8.633, "c": 10.451, "alpha": 92.17, "beta": 90.08, "gamma": 106.97}, "sites": [["Ag", "2i", 0.0819, 0.4703, 0.3295], ["Ag", "2i", 0.0925, 0.9916, 0.838], ["Ag", "2i", 0.1887, 0.4027, 0.9823], ["Ag", "2i", 0.1938, 0.8712, 0.4791], ["Ag", "2i", 0.3554, 0.298, 0.6029], ["Ag", "2i", 0.3765, 0.7844, 0.1097], ["Bi", "2i", 0.4542, 0.2133, 0.2365], ["F", "2i", 0.0744, 0.3488, 0.5089], ["F", "2i", 0.0784, 0.5604, 0.143], ["F", "2i", 0.1107, 0.026, 0.612], ["F", "2i", 0.1237, 0.2449, 0.1677], ["F", "2i", 0.1857, 0.944, 0.1808], ["F", "2i", 0.2279, 0.7083, 0.6886], ["F", "2i", 0.2842, 0.2343, 0.8362], ["F", "2i", 0.3143, 0.7211, 0.3578], ["F", "2i", 0.3676, 0.935, 0.892], ["F", "2i", 0.4171, 0.0985, 0.4324], ["F", "2i", 0.44, 0.4305, 0.3469], ["F", "2i", 0.4648, 0.6327, 0.9321]], "relaxed_in": "r²SCAN", "starting_structure": "a calculated one from the Alexandria database", "slab": {"atoms": 228, "thickness_A": 24.8, "surface_cell": {"a": 12.44, "b": 12.46, "gamma": 114.2}}}, "ground_state": {"method": "r²SCAN", "program": "dft", "energy_above_hull_meV_per_atom": 30, "magnetic_order": "antiferromagnetic", "kind_of_order_is_decided_in_this_method": false}, "notes_on_the_results": {"notes": ["More than 3.5 Å below the face, neighbouring atoms move 0.8 Å against each other as the slab relaxes, so it may no longer be a piece of this crystal. So its figures are unreliable, and none is given as a value.", "The cut breaks 14.1 Ag–F (2.13 to 2.39 Å) bonds per nm², besides 2.8 Ag–F (2.68 Å) contacts, for the two new faces together.", "The remaining notes are on the crystal's structure and ground state.", "The crystal's relaxation began in space group R-3 with 19 atoms in the primitive cell, and didn't keep that symmetry.", "Against the structure on which the magnetic orders were first compared, the lowest one's relaxation strains the crystal by up to 2.0% and shifts atoms by up to 1.49 Å.", "The ground state's band edges weren't searched for again with spin–orbit coupling, so its gap with that may be too wide.", "Without a U, the gap in r²SCAN of a compound with moments on an open d shell can be several times too narrow."], "on_the_method": {"known_error": "None applies, since it gives no value."}}, "run_times": {"this_property": ["The learned potential PET-OMat, first guess at the structure, which DFT may not use (76 atoms): 19 s on 4 vCPUs (AMD EPYC).", "The learned potential PET-OMat, screening and relaxations of candidate slabs, 6 runs: from 8 s (at most 96 atoms) to 11 min (at most 178 atoms, 7 faces) on 16 vCPUs, summing to 28 min.", "r²SCAN relaxation in a fixed cell, 9 runs (spin-polarised, cell with vacuum): from 2.5 min (76 atoms, 6 k-points, 18 steps) to 17 min (152 atoms, 15 k-points, 8 steps) on 16 vCPUs, summing to 75 min.", "r²SCAN relaxation in a fixed cell (228 atoms, 4 k-points, spin-polarised, cell with vacuum, 8 steps): 11 min on 32 vCPUs (Intel Xeon).", "r²SCAN single point, 15 runs (spin-polarised): from 61 s (76 atoms, 6 k-points, cell with vacuum) to 20 min (152 atoms, 28 k-points, cell with vacuum) on 16 vCPUs, summing to 1.7 h.", "r²SCAN single point with band energies, 6 runs (spin-polarised): from 25 s (76 atoms, 4 k-points, bands at 1 k-point) to 31 min (228 atoms, 9 k-points, bands at 14 k-points, cell with vacuum) on 16 vCPUs (Intel Xeon), summing to 1.7 h.", "HSE06 single point with band energies (76 atoms, 4 k-points, bands at 3 k-points, spin-polarised): 3.0 min on 32 vCPUs (AMD EPYC).", "PBEsol+U single point, 2 runs (76 atoms, 4 k-points, spin-polarised): 19 to 21 s each on 16 vCPUs (AMD EPYC).", "PBEsol+U search for the lowest filling of the orbitals (76 atoms, 4 k-points, spin-polarised, light settings): 63 s on 16 vCPUs (AMD EPYC).", "HSE06 single point with band energies (76 atoms, 4 k-points, bands at 3 k-points, spin-polarised): 61 min on 32 vCPUs (AMD EPYC).", "HSE06 single point, 2 runs (76 atoms, spin-polarised, cell with vacuum): 15 min (6 k-points) and 18 min (4 k-points) on 16 vCPUs.", "r²SCAN relaxation in a fixed cell (152 atoms, 4 k-points, spin-polarised, cell with vacuum, 18 steps): 4.7 h on 32 vCPUs (Intel Xeon).", "Together these used 282 vCPU-hours.", "These runs were for 5 cuts of its faces together."]}}